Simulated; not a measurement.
{"material": "amorphous B₀.₈Sc₀.₂O₁.₅ on GaAs", "family": "amorphous insulators on silicon, germanium and other cubic channels", "design": {"channel": "GaAs", "host": "B", "guest": "Sc", "share": 0.2, "nitrogen": 0}, "what": "one cell of amorphous B₀.₈Sc₀.₂O₁.₅", "formula": "Sc10B40O75", "method": "Quenched from the melt with the learned potential PET-MAD, which also gave the vibrations, and relaxed with its cell in r²SCAN (our DFT code). The gap with vibrations is from one snapshot, so its difference from the gap at rest is noisy. A gap is at Γ. It passes over one filled level for every 20 anions, and up to as many empty ones that are spread over fewer than ten atoms. The optical permittivity is from r²SCAN in VASP.", "check_against_measurements": {"summary": "This method failed its check, against internal photoemission from one group on 12 channels and photoemission from seven groups on silicon. Between channels, a change in the insulator's conduction edge over the channel's valence edge was 0.68 eV off (root mean square), where 0.5 was allowed and predicting no change gives 0.70. A change of insulator was 0.69 eV off for electrons, against 0.64, and 0.87 for holes, against 0.92. Without silica, both were about twice as far off as predicting no change. Against internal photoemission, the conduction edges of insulators other than silica lay 0.5 eV too low on silicon, on average, and 0.5 eV too high on germanium. Barriers for holes were 0.7 eV too high on average, and Al₂O₃'s and HfO₂'s on silicon 0.9 to 2.3 eV too high. Nine of the alloy channels weren't compared, SiGe among them. The channel's gap, which the barrier for electrons subtracts, is unchecked, as are the density, the permittivity and the bonds.", "properties": {}}, "caveats": ["By our own rule, a cell is partly crystallised if its cations' strongest Bragg peak is over half a perfect crystal's. Glassy ones have 0.15 to 0.4 of it, and some lie between.", "The hybrid's gaps of these glasses can miss those of real films by about 2 eV either way. Silica's is 9.9 eV against a measured 8.9 (Afanas'ev and Stesmans, 2000)."], "quench_ps": 14.4, "partly_crystallised": false, "density_g_cm3": 2.095, "optical_permittivity_zz": 2.406, "gap_ev": {"r2scan": 4.986, "hse06": 6.396, "dielectric_dependent_pbe0": 8.945, "dielectric_dependent_pbe0_with_vibrations": 8.34}, "cations": {"B": {"anions_around": 3.025, "median_bond_angstrom": 1.374}, "Sc": {"anions_around": 5.9, "median_bond_angstrom": 2.136}}, "largest_force_left_ev_angstrom": 0.042, "structure_from_learned_potential": {"lattice_angstrom": [[11.858, 0.0, 0.0], [0.0, 11.858, 0.0], [0.0, 0.0, 11.858]], "sites_fractional": [["O", 0.5441, 0.2175, 0.2289], ["O", 0.5869, 0.5156, 0.2491], ["O", 0.8715, 0.8365, 0.5406], ["O", 0.4107, 0.0971, 0.1506], ["B", 0.1307, 0.0435, 0.4709], ["O", 0.0306, 0.3625, 0.3187], ["B", 0.3512, 0.7153, 0.2291], ["O", 0.1181, 0.1347, 0.5498], ["B", 0.7206, 0.7137, 0.2973], ["O", 0.3102, 0.0263, 0.7057], ["O", 0.7095, 0.541, 0.0871], ["O", 0.7886, 0.681, 0.2142], ["B", 0.4208, 0.5533, 0.6072], ["O", 0.7097, 0.0252, 0.8811], ["B", 0.658, 0.123, 0.9102], ["O", 0.8672, 0.4648, 0.8804], ["B", 0.3575, 0.3657, 0.6405], ["B", 0.6502, 0.7802, 0.7505], ["B", 0.1766, 0.815, 0.0062], ["B", 0.2814, 0.0685, 0.8125], ["Sc", 0.8441, 0.6638, 0.5827], ["Sc", 0.1927, 0.2943, 0.8289], ["B", 0.0361, 0.1635, 0.6286], ["B", 0.8347, 0.8426, 0.4289], ["O", 0.5409, 0.3911, 0.9155], ["B", 0.3458, 0.7028, 0.4817], ["Sc", 0.9909, 0.4644, 0.0109], ["O", 0.8887, 0.2508, 0.23], ["B", 0.542, 0.6227, 0.2544], ["O", 0.5474, 0.7267, 0.7262], ["O", 0.2439, 0.6714, 0.2552], ["B", 0.9327, 0.0144, 0.4061], ["O", 0.2889, 0.3268, 0.2448], ["O", 0.9544, 0.0911, 0.6542], ["Sc", 0.3093, 0.138, 0.5682], ["O", 0.1587, 0.5088, 0.3419], ["B", 0.779, 0.8877, 0.6174], ["B", 0.7292, 0.4468, 0.6152], ["O", 0.0472, 0.2702, 0.6796], ["O", 0.5231, 0.5156, 0.5772], ["O", 0.6048, 0.7105, 0.2952], ["O", 0.2019, 0.626, 0.7806], ["B", 0.1681, 0.6393, 0.8914], ["B", 0.9148, 0.9879, 0.9454], ["O", 0.7503, 0.4576, 0.728], ["O", 0.8638, 0.9298, 0.3621], ["O", 0.8419, 0.8947, 0.9403], ["O", 0.323, 0.247, 0.4361], ["O", 0.241, 0.0193, 0.2231], ["O", 0.2807, 0.2887, 0.6682], ["O", 0.1203, 0.602, 0.603], ["B", 0.1506, 0.5581, 0.7053], ["Sc", 0.2352, 0.3251, 0.0743], ["O", 0.0449, 0.9864, 0.4215], ["O", 0.4556, 0.0504, 0.576], ["O", 0.8311, 0.9442, 0.7102], ["O", 0.6517, 0.3644, 0.5881], ["O", 0.7689, 0.7527, 0.3975], ["O", 0.4426, 0.316, 0.0793], ["Sc", 0.3452, 0.9339, 0.3299], ["O", 0.8063, 0.4303, 0.2596], ["B", 0.2336, 0.5961, 0.3402], ["B", 0.5461, 0.3998, 0.5875], ["Sc", 0.7178, 0.3781, 0.953], ["O", 0.6967, 0.9413, 0.5528], ["B", 0.0431, 0.5466, 0.5377], ["O", 0.6305, 0.3643, 0.1258], ["O", 0.8459, 0.2972, 0.4801], ["B", 0.7434, 0.9159, 0.8848], ["O", 0.1211, 0.4446, 0.7284], ["O", 0.7, 0.1637, 0.447], ["O", 0.6713, 0.8286, 0.8504], ["O", 0.3552, 0.803, 0.4401], ["O", 0.4323, 0.6311, 0.2268], ["O", 0.907, 0.59, 0.0855], ["O", 0.1089, 0.3319, 0.9631], ["Sc", 0.8802, 0.436, 0.411], ["O", 0.2406, 0.0196, 0.4551], ["B", 0.9099, 0.0222, 0.7375], ["B", 0.8463, 0.5091, 0.7779], ["B", 0.4471, 0.354, 0.9625], ["B", 0.8441, 0.3502, 0.1849], ["O", 0.2177, 0.7391, 0.9408], ["O", 0.3392, 0.4829, 0.6454], ["O", 0.3693, 0.8231, 0.2089], ["B", 0.106, 0.4381, 0.2651], ["B", 0.296, 0.0889, 0.1501], ["O", 0.9669, 0.5959, 0.4711], ["B", 0.4713, 0.0562, 0.8662], ["O", 0.4897, 0.0461, 0.3288], ["O", 0.8978, 0.1181, 0.429], ["B", 0.6501, 0.4747, 0.1631], ["O", 0.1391, 0.8935, 0.0625], ["O", 0.5427, 0.1171, 0.9319], ["O", 0.8514, 0.3632, 0.0716], ["B", 0.4284, 0.9835, 0.6785], ["B", 0.4607, 0.7647, 0.6632], ["O", 0.117, 0.4368, 0.1528], ["B", 0.8089, 0.1932, 0.4511], ["O", 0.1005, 0.5746, 0.9466], ["O", 0.73, 0.7752, 0.6652], ["Sc", 0.0882, 0.0562, 0.1304], ["O", 0.4009, 0.6736, 0.5943], ["O", 0.9495, 0.0358, 0.8438], ["Sc", 0.5978, 0.0451, 0.4789], ["O", 0.0307, 0.4283, 0.5507], ["B", 0.806, 0.6039, 0.1268], ["O", 0.5046, 0.0069, 0.768], ["O", 0.4597, 0.3264, 0.6033], ["O", 0.7139, 0.2204, 0.9193], ["B", 0.3031, 0.2861, 0.3403], ["O", 0.4174, 0.8646, 0.6498], ["O", 0.3587, 0.0558, 0.8974], ["B", 0.0656, 0.379, 0.6479], ["B", 0.5352, 0.2974, 0.1457], ["O", 0.9551, 0.0297, 0.0417], ["O", 0.902, 0.5905, 0.72], ["O", 0.7723, 0.5152, 0.5339], ["B", 0.9974, 0.2557, 0.2662], ["O", 0.2979, 0.6068, 0.4393], ["O", 0.3347, 0.3483, 0.9228], ["O", 0.1879, 0.1297, 0.8225], ["O", 0.2283, 0.1519, 0.0796], ["O", 0.0696, 0.1723, 0.2526], ["B", 0.4831, 0.1183, 0.238]]}, "structure_after_r2scan": {"lattice_angstrom": [[12.002, 0.007, -0.408], [0.007, 11.385, -0.424], [-0.408, -0.424, 12.107]], "sites_fractional": [["O", 0.5387, 0.201, 0.2171], ["O", 0.6085, 0.4682, 0.2643], ["O", 0.8756, 0.8465, 0.5561], ["O", 0.399, 0.0682, 0.1472], ["B", 0.1476, 0.0557, 0.4576], ["O", 0.0044, 0.3801, 0.3079], ["B", 0.3761, 0.6814, 0.2346], ["O", 0.1337, 0.1436, 0.545], ["B", 0.7352, 0.6764, 0.3217], ["O", 0.3362, 0.0621, 0.6883], ["O", 0.715, 0.5106, 0.1092], ["O", 0.8107, 0.6014, 0.2737], ["B", 0.4184, 0.5757, 0.6125], ["O", 0.754, 0.0333, 0.9349], ["B", 0.6726, 0.1165, 0.9209], ["O", 0.834, 0.4632, 0.8777], ["B", 0.3548, 0.3927, 0.6573], ["B", 0.6625, 0.7982, 0.7515], ["B", 0.0688, 0.8111, 0.0731], ["B", 0.3024, 0.0872, 0.7957], ["Sc", 0.8454, 0.666, 0.5948], ["Sc", 0.1838, 0.3072, 0.8275], ["B", 0.0523, 0.1647, 0.6194], ["B", 0.8427, 0.8413, 0.4441], ["O", 0.5188, 0.3944, 0.9211], ["B", 0.3396, 0.7171, 0.4838], ["Sc", 0.9748, 0.4412, 0.004], ["O", 0.9165, 0.2167, 0.2019], ["B", 0.5614, 0.5776, 0.2612], ["O", 0.5561, 0.7498, 0.7238], ["O", 0.2663, 0.6449, 0.2497], ["B", 0.9486, 0.012, 0.4052], ["O", 0.3022, 0.3517, 0.2397], ["O", 0.9765, 0.0832, 0.6362], ["Sc", 0.326, 0.171, 0.5561], ["O", 0.1399, 0.5259, 0.337], ["B", 0.7773, 0.9043, 0.6162], ["B", 0.7184, 0.4397, 0.5889], ["O", 0.0529, 0.2767, 0.6759], ["O", 0.5106, 0.5283, 0.5707], ["O", 0.6245, 0.6776, 0.2933], ["O", 0.139, 0.6694, 0.8107], ["B", 0.1032, 0.6612, 0.9162], ["B", 0.9523, 0.9978, 0.9172], ["O", 0.7464, 0.4336, 0.6994], ["O", 0.8756, 0.9196, 0.3753], ["O", 0.8867, 0.8931, 0.9022], ["O", 0.3334, 0.283, 0.4306], ["O", 0.233, 0.9846, 0.1993], ["O", 0.2749, 0.3166, 0.6731], ["O", 0.0928, 0.6246, 0.6217], ["B", 0.1147, 0.5877, 0.7265], ["Sc", 0.2274, 0.3211, 0.0757], ["O", 0.0615, 0.9872, 0.4096], ["O", 0.476, 0.0874, 0.5694], ["O", 0.8201, 0.9867, 0.7014], ["O", 0.6297, 0.3653, 0.5495], ["O", 0.7761, 0.7455, 0.4123], ["O", 0.4344, 0.2933, 0.0671], ["Sc", 0.3472, 0.9253, 0.3172], ["O", 0.7814, 0.3652, 0.2349], ["B", 0.2321, 0.5955, 0.3387], ["B", 0.5318, 0.4085, 0.5782], ["Sc", 0.693, 0.3781, 0.9509], ["O", 0.6928, 0.9399, 0.5418], ["B", 0.0407, 0.5476, 0.5412], ["O", 0.6265, 0.3282, 0.1062], ["O", 0.8442, 0.3084, 0.4628], ["B", 0.7765, 0.9224, 0.894], ["O", 0.1081, 0.4656, 0.7385], ["O", 0.7176, 0.1491, 0.4218], ["O", 0.6901, 0.8461, 0.854], ["O", 0.3455, 0.8162, 0.4398], ["O", 0.4505, 0.588, 0.2361], ["O", 0.9098, 0.5645, 0.1135], ["O", 0.0998, 0.323, 0.9584], ["Sc", 0.855, 0.4488, 0.3904], ["O", 0.2553, 0.0434, 0.435], ["B", 0.9196, 0.0421, 0.7221], ["B", 0.8265, 0.4962, 0.7716], ["B", 0.4304, 0.3551, 0.9667], ["B", 0.8453, 0.3008, 0.1576], ["O", 0.1089, 0.77, 0.9825], ["O", 0.3439, 0.5152, 0.665], ["O", 0.3987, 0.7927, 0.221], ["B", 0.0864, 0.4477, 0.2602], ["B", 0.2852, 0.0668, 0.1426], ["O", 0.9553, 0.5857, 0.4766], ["B", 0.4901, 0.0653, 0.8648], ["O", 0.4874, 0.0412, 0.3244], ["O", 0.9167, 0.1247, 0.4186], ["B", 0.6784, 0.4202, 0.1825], ["O", 0.0399, 0.8637, 0.1598], ["O", 0.5656, 0.0904, 0.9516], ["O", 0.8458, 0.3259, 0.0523], ["B", 0.453, 0.0217, 0.6656], ["B", 0.4745, 0.7919, 0.6555], ["O", 0.1034, 0.423, 0.1534], ["B", 0.8206, 0.1929, 0.4344], ["O", 0.0678, 0.5655, 0.9536], ["O", 0.7368, 0.7902, 0.6693], ["Sc", 0.0766, 0.0546, 0.1586], ["O", 0.4008, 0.6982, 0.5947], ["O", 0.9691, 0.0591, 0.8255], ["Sc", 0.6032, 0.0533, 0.4687], ["O", 0.0587, 0.4267, 0.5451], ["B", 0.8142, 0.5612, 0.1569], ["O", 0.5273, 0.0449, 0.7613], ["O", 0.452, 0.3421, 0.6199], ["O", 0.6965, 0.2211, 0.8864], ["B", 0.3149, 0.3158, 0.3344], ["O", 0.4446, 0.8967, 0.6318], ["O", 0.3779, 0.0668, 0.8828], ["B", 0.0757, 0.3882, 0.6471], ["B", 0.5305, 0.2714, 0.1291], ["O", 0.0027, 0.0334, 0.0146], ["O", 0.885, 0.5826, 0.7278], ["O", 0.7578, 0.5216, 0.5236], ["B", 0.0076, 0.258, 0.2693], ["O", 0.2877, 0.6144, 0.4445], ["O", 0.3168, 0.3643, 0.9334], ["O", 0.2044, 0.1386, 0.809], ["O", 0.2159, 0.1445, 0.0931], ["O", 0.0949, 0.189, 0.2831], ["B", 0.4772, 0.1031, 0.2307]]}, "run_times": ["r²SCAN and HSE06 on the channel's crystal in our DFT code (8 atoms): 46 s on 16 vCPUs (Intel Xeon).", "melt, quench and vibrations of the glass with PET-MAD, 6 runs (125 atoms): 2,431 to 2,560 s each on 4 vCPUs (AMD EPYC).", "r²SCAN relaxation of the glass in our DFT code, 6 runs (125 atoms): 290 to 943 s each on 16 vCPUs (AMD EPYC).", "levels of the glass in our DFT code, once with HSE06 and twice with dielectric-dependent PBE0, 6 runs (125 atoms): 259 to 428 s each on 16 vCPUs (AMD EPYC, Intel Xeon).", "melt and quench of the insulator on the channel with PET-MAD, 10 runs (260 atoms): 1,146 to 5,089 s each on 16 vCPUs (AMD EPYC).", "r²SCAN relaxation of the stack in our DFT code, 10 runs (260 atoms): 197 to 626 s each on 16 vCPUs (AMD EPYC, Intel Xeon)."]}